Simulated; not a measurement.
{"material": "amorphous Sb₁₈Ge₁₄Te₅₁Se₁₇", "family": "infrared chalcogenide glasses", "design": {"base": "Te", "second": "Ge", "second_percent": 14, "third": "Se", "third_percent": 17, "fourth": "Sb", "fourth_percent": 18}, "nominal_atomic_percent": {"Ge": 14.0, "Sb": 18.0, "Se": 17.0, "Te": 51.0}, "method": "One cell of this glass, which learned potentials quenched from the melt and DFT then relaxed. One cell's values scatter about the glass's. The melts were cooled under a load, which was chosen to bring six trial glasses near their measured densities. So fast a quench leaves more disorder than a real glass has, and the composition may really crystallise or unmix. VASP then calculated the cells in r²SCAN+rVV10 at one k-point, without spin. A cell counts as relaxed if no force is over 0.15 eV/Å. A learned potential proposes how the ions follow a strain or a field, and directions in which it slides are pinned. That can leave one cell's modulus a fifth too high. The moduli are Voigt's averages, an upper bound. Neighbours are counted within 0.4 Å of the sum of their covalent radii but not across four-membered rings, and their means are over the atoms. The mean bond length averages each kind of bond's median. The formation energy is from the elements' crystals and molecules, whose runs had their own cutoff and k-meshes, with no correction. The electrons' responses are plain r²SCAN's. The spectrum is of independent electrons on a finer mesh, with the empty bands raised by HSE06's shift. Tauc's line is fitted where α is 100,000 to 400,000 per cm. The index is at 1550 nm, from that spectrum alone. The index leaves out the defects' absorption, below the Tauc gap or under 0.25 eV in r²SCAN. A nearly gapless cell's index can be a fifth from the others'.", "check_against_measurements": {"summary": "Against measurements on chalcogenide films and glasses, this method's mean error, and its root-mean-square error in a change, were: density 3% low and 4% (32 cases, and 1 with no value); Young's modulus 14% low and 20% (32 cases); index 7% high and 11% (18 cases); dielectric constant κ 4% high and 24% (8 cases, and 2 with no value); Tauc gap 22% low and 29% (27 cases). Over amorphous materials of all sorts, they were 1% high and 2% for 50 bond lengths, and 1% high and 13% for 53 coordination numbers. Between like materials the Tauc gap did no better than predicting no change. There were too few cases to judge dielectric constant κ. No formation energy or thermal conductivity was compared.", "properties": {"density": {"bar": "met", "least_change_taken_as_resolved": "10%"}, "Young's modulus": {"bar": "missed, with an error in a change of 20%, against a bar of 13% and 44% for predicting no change", "least_change_taken_as_resolved": "22%"}, "refractive index": {"bar": "missed, with an error in a change of 11%, against a bar of 3.5% and 22% for predicting no change", "least_change_taken_as_resolved": "13%"}, "mean bond length": {"bar": "missed, with an error in a change of 2.7% among films, against a bar of 2% and 22% for predicting no change", "least_change_taken_as_resolved": "4%"}, "mean coordination number": {"bar": "missed, with an error in a change of 13% (15% among films), against a bar of 10% and 69% for predicting no change", "least_change_taken_as_resolved": "17%"}}, "failed": {"Tauc gap, between like materials": "an error in a change of 29%, against a bar of 9% and 24% for predicting no change"}}, "atoms_in_the_cell": {"Ge": 14, "Sb": 18, "Se": 17, "Te": 51}, "density_g_per_cm3": 5.537, "youngs_modulus_gpa": 21.644, "mean_coordination": 2.58, "mean_bond_length_angstrom": 2.718, "formation_energy_ev_per_atom": -0.024, "static_dielectric_constant": 38.217, "refractive_index": 4.816, "tauc_gap_ev": 0.508, "bulk_modulus_gpa": 17.687, "shear_modulus_gpa": 8.35, "electronic_dielectric_constant": 18.76, "hse06_gap_between_levels_at_gamma_ev": 0.759, "failures": [], "structure_from_the_learned_potential": {"cubic_cell_side_angstrom": 14.907, "positions_angstrom": {"Ge": [[10.684, 4.154, 8.791], [0.859, 8.39, 9.164], [0.467, 11.927, 0.491], [2.858, 12.489, 2.007], [0.332, 0.988, 10.47], [5.199, 7.754, 4.105], [12.071, 3.068, 2.369], [14.545, 9.183, 13.331], [13.365, 8.275, 2.448], [6.647, 11.605, 9.156], [6.627, 1.361, 4.26], [10.945, 6.808, 3.973], [3.375, 6.562, 11.513], [3.69, 4.534, 3.062]], "Sb": [[4.824, 14.629, 10.436], [3.443, 10.812, 11.657], [14.367, 2.464, 14.317], [9.62, 6.663, 10.959], [3.003, 0.685, 6.11], [14.616, 0.73, 3.374], [11.765, 2.566, 10.778], [2.617, 3.378, 9.309], [9.874, 11.005, 6.392], [3.086, 5.757, 6.704], [12.901, 12.024, 3.925], [5.838, 12.477, 4.05], [2.474, 6.988, 14.73], [12.553, 11.854, 9.748], [13.672, 0.903, 7.244], [8.642, 1.857, 7.294], [9.85, 3.695, 14.12], [10.003, 7.156, 14.81]], "Se": [[7.378, 3.22, 5.489], [1.378, 5.885, 12.523], [4.712, 7.314, 13.284], [11.002, 8.821, 2.529], [3.143, 8.404, 9.933], [12.191, 1.472, 4.118], [14.474, 13.661, 5.252], [14.089, 2.803, 9.33], [3.474, 8.419, 2.531], [5.775, 5.476, 3.676], [2.281, 1.914, 11.486], [13.411, 11.147, 13.919], [13.305, 6.661, 4.244], [4.512, 4.941, 10.191], [10.979, 2.899, 6.783], [6.229, 14.492, 5.772], [1.898, 9.763, 13.89]], "Te": [[0.547, 6.129, 7.924], [1.082, 10.296, 7.359], [4.077, 1.884, 3.564], [4.567, 10.498, 1.42], [1.831, 5.903, 4.2], [0.827, 14.27, 8.477], [7.079, 10.765, 6.721], [11.531, 6.606, 8.12], [2.992, 12.404, 4.673], [10.544, 11.373, 0.063], [0.099, 10.156, 3.198], [5.178, 13.871, 1.641], [10.102, 10.606, 9.194], [13.73, 8.542, 10.866], [13.254, 10.472, 7.343], [10.008, 4.685, 2.683], [7.309, 7.651, 9.553], [9.095, 13.009, 3.457], [1.544, 0.851, 0.534], [10.234, 13.783, 5.997], [13.363, 13.594, 1.6], [11.746, 1.51, 0.231], [10.431, 8.884, 12.554], [13.942, 7.156, 0.106], [4.484, 13.244, 13.085], [7.807, 11.804, 0.54], [14.471, 3.958, 1.9], [1.003, 11.924, 10.972], [13.619, 14.893, 12.262], [9.578, 7.197, 6.218], [6.948, 9.921, 11.145], [7.069, 3.144, 0.926], [11.521, 14.4, 8.944], [4.084, 12.156, 8.962], [5.53, 1.525, 14.197], [8.068, 4.146, 9.02], [7.961, 5.814, 13.159], [4.721, 1.962, 8.057], [3.023, 4.253, 0.605], [8.305, 0.758, 2.328], [1.303, 13.826, 13.299], [0.899, 2.556, 5.78], [12.162, 4.761, 12.511], [10.545, 12.917, 12.668], [7.556, 13.985, 9.78], [9.145, 1.55, 12.366], [7.608, 12.941, 12.879], [7.449, 7.73, 0.941], [7.553, 8.822, 3.593], [4.48, 8.215, 6.585], [6.55, 2.445, 11.778]]}}, "structure_relaxed_by_dft": {"cubic_cell_side_angstrom": 14.913, "positions_angstrom": {"Ge": [[10.764, 4.183, 8.709], [0.892, 8.384, 9.179], [0.327, 11.961, 0.478], [2.78, 12.558, 2.04], [0.332, 0.973, 10.414], [5.151, 7.756, 4.146], [12.283, 3.181, 2.386], [14.424, 9.228, 13.284], [13.361, 8.255, 2.488], [6.69, 11.762, 9.215], [6.622, 1.276, 4.204], [11.016, 6.752, 4.069], [3.393, 6.602, 11.633], [3.771, 4.434, 3.117]], "Sb": [[4.896, 14.808, 10.455], [3.484, 10.849, 11.702], [14.666, 2.609, 14.259], [9.284, 6.634, 10.882], [3.179, 0.465, 6.086], [14.561, 0.569, 3.231], [11.851, 2.562, 10.646], [2.733, 3.41, 9.38], [9.848, 10.987, 6.332], [3.114, 5.714, 6.754], [12.819, 11.962, 3.948], [5.869, 12.394, 4.058], [2.413, 7.085, 14.847], [12.551, 11.951, 9.56], [13.689, 0.943, 7.103], [8.752, 1.804, 7.183], [10.105, 3.732, 14.038], [9.799, 7.175, 14.882]], "Se": [[7.313, 3.137, 5.474], [1.373, 5.945, 12.62], [4.649, 7.536, 13.384], [11.012, 8.802, 2.735], [3.176, 8.341, 9.938], [12.218, 1.49, 4.051], [14.451, 13.637, 5.179], [14.165, 2.815, 9.243], [3.378, 8.436, 2.638], [5.809, 5.499, 3.727], [2.298, 1.856, 11.46], [13.283, 11.201, 13.922], [13.373, 6.669, 4.33], [4.592, 4.866, 10.493], [11.005, 3.033, 6.631], [6.279, 14.411, 5.759], [1.765, 9.797, 13.866]], "Te": [[0.574, 6.103, 7.977], [1.128, 10.225, 7.296], [4.061, 1.697, 3.436], [4.425, 10.511, 1.383], [1.922, 5.847, 4.236], [0.742, 14.233, 8.432], [7.044, 10.782, 6.789], [11.507, 6.701, 8.187], [2.977, 12.399, 4.749], [10.389, 11.067, 0.052], [0.06, 10.166, 3.165], [5.119, 13.915, 1.724], [10.13, 10.606, 9.121], [13.692, 8.499, 10.807], [13.312, 10.467, 7.181], [10.097, 4.633, 2.793], [7.068, 7.903, 9.671], [9.062, 12.919, 3.421], [1.653, 0.83, 0.449], [10.244, 13.761, 5.887], [13.087, 13.532, 1.581], [12.07, 1.652, 0.199], [10.29, 8.745, 12.571], [13.856, 7.164, 0.108], [4.307, 13.253, 13.198], [7.63, 11.618, 0.473], [14.693, 4.047, 1.91], [0.983, 11.833, 10.951], [13.606, 0.194, 12.258], [9.594, 7.181, 6.249], [6.986, 10.201, 11.328], [7.063, 3.125, 1.049], [11.478, 14.472, 8.849], [4.118, 12.319, 9.041], [5.577, 1.63, 14.168], [8.167, 4.056, 8.981], [7.918, 5.622, 13.216], [4.837, 1.941, 8.15], [3.103, 4.328, 0.614], [8.306, 0.733, 2.255], [1.318, 13.752, 13.218], [1.012, 2.323, 5.631], [12.213, 4.821, 12.357], [10.446, 12.791, 12.809], [7.655, 14.143, 9.82], [9.274, 1.531, 12.409], [7.562, 13.041, 12.96], [7.247, 7.804, 0.97], [7.464, 8.88, 3.597], [4.509, 8.173, 6.661], [6.752, 2.549, 11.808]]}}, "run_times": ["melt and quench on a learned NEP in LAMMPS, and an anneal on PET-MAD-S 1.6, 6 runs (100 atoms): 845 to 941 s each on 4 vCPUs (AMD EPYC, Intel Xeon).", "r²SCAN+rVV10 relaxation in VASP, 6 runs (100 atoms): 514 to 1,586 s each on 16 vCPUs (AMD EPYC, Intel Xeon).", "r²SCAN response to a field in VASP, 4 runs (100 atoms): 1,317 to 5,412 s each on 16 vCPUs (AMD EPYC, Intel Xeon).", "r²SCAN+rVV10 force constants in VASP, 4 runs (100 atoms): 605 to 1,102 s each on 16 vCPUs (AMD EPYC).", "r²SCAN+rVV10 elastic constants in VASP, 6 runs (100 atoms): 1,026 to 1,437 s each on 16 vCPUs (AMD EPYC, Intel Xeon).", "HSE06 levels in VASP, 4 runs (100 atoms): 170 to 281 s each on 16 vCPUs (AMD EPYC, Intel Xeon).", "r²SCAN optical spectrum in VASP, 4 runs (100 atoms): 414 to 620 s each on 16 vCPUs (Intel Xeon)."]}